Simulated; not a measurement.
{"formula": "MgSnSi2O6", "space_group": "C2/c", "property": "effective masses", "method": {"name": "r²SCAN without spin–orbit coupling or phonons, as the bare bands' conductivity masses, averaged over each edge's carriers at 300 K", "program": "The DFT code and BoltzTraP2 26.3.1", "known_error": "We have no test on bands as narrow as its holes', whose masses depend strongly on the functional, and whose real carriers often hop as small polarons, while in our tests the electrons' masses of 12 semiconductors were 8% off HSE06's."}, "notes": ["A carrier's mass is the harmonic mean over directions.", "The distance to the next band is the least at one k-point, among the states within 0.1 eV of the edge.", "Spin–orbit coupling on its heavy atoms can change the masses markedly.", "Coordinates of k are in the reciprocal axes of the conventional cell.", "The remaining notes are on the crystal's structure and ground state.", "The gap in r²SCAN is typically 20 to 30% too narrow, by our tests."], "caution": "The crystal's structure or ground state is in some doubt; see the notes after the results.", "values": {"electron_mass_mₑ": 1.2, "electron_masses_by_direction_mₑ": {"at 15° from c": 0.71, "along b": 1.2, "at 15° from the normal to the bc plane": 3.0}, "electron_density_of_states_mass_mₑ": 1.5, "effective_density_of_conduction_states_at_300_K_per_cm3": 4.4e+19, "conduction_bottom_at": "zone-boundary point k = (1, 0, 0)", "distance_to_the_next_conduction_band_eV": 0.33, "hole_mass_mₑ": 6.8, "hole_masses_by_direction_mₑ": {"at 7° from c": 2.7, "along b": 29, "at 7° from the normal to the bc plane": 32}, "hole_density_of_states_mass_mₑ": 9.1, "effective_density_of_valence_states_at_300_K_per_cm3": 6.9e+20, "valence_top_at": "Γ", "distance_to_the_next_valence_band_eV": 0.44}, "structure": {"cell": {"a": 10.694, "b": 9.626, "c": 5.437, "beta": 109.36}, "sites": [["Mg", "4e", 0, 0.2065, 0.25], ["Sn", "4e", 0, 0.6481, 0.25], ["Si", "8f", 0.2296, 0.0956, 0.7195], ["O", "8f", 0.0926, 0.1837, 0.6218], ["O", "8f", 0.1403, 0.3096, 0.1704], ["O", "8f", 0.2242, 0.011, 0.4519]], "relaxed_in": "r²SCAN", "starting_structure": "a calculated one from the Alexandria database"}, "ground_state": {"method": "r²SCAN", "program": "dft", "energy_above_hull_meV_per_atom": 93, "magnetic_order": "none"}, "notes_on_the_results": {"notes": ["The remaining notes are on the crystal's structure and ground state.", "Another structure of this formula, one from the Materials Project in space group Pbca, lies 16 meV per atom below the crystal."]}, "run_times": {"this_property": ["r²SCAN single point with band energies, 5 runs (20 atoms, 40 k-points): from 9 s (bands at 265 k-points) to 26 s (bands at 320 k-points) on 16 vCPUs, summing to 77 s.", "BoltzTraP2, band interpolation and Boltzmann transport (20 atoms, 4 bands, 574 irreducible k-points): 4 s on 4 vCPUs (Intel Xeon).", "Together these used 21 vCPU-minutes."]}}